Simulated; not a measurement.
{"formula": "MnCoAs2", "space_group": "P-3m1", "property": "optical response and colour of a metal", "method": {"name": "r²SCAN", "program": "dft", "known_error": "In our tests on 21 metals, its reflectance near 633 nm missed the measured one by 4 percentage points in the median, but by 19 to 28 in copper, TiN and AuAl₂, and in an earlier test by 38 in VN."}, "notes": ["The spectrum is that of independent particles, without local fields or spin–orbit coupling. The free electrons' damping isn't calculated, but taken as 0.1 eV. The transitions between bands are smeared by 0.1 eV, and their lifetimes, which would smooth peaks and dips, are left out.", "A reflectance is a flat surface's at normal incidence, and the colour is that of its mirror reflection in daylight. They and ε are means over polarisations. The film is free-standing and has that mean ε, and the sunlight is AM1.5G. The sphere is far smaller than the wavelength, and a value for a range is a mean over photon energy.", "These are the figures of the magnetic order that is given, and can change much with that order. The plasma energy and colour can be far off if the moments are false.", "The lowest plasmon is taken as the first energy at which ε₁ rises through zero with an ε₂ under 2, or under 5 if that zero is sharp. The strongest peak of energy loss can lie far higher. Over 8 eV ε₁ often grazes zero, so the plasmon can be many eV wide, and another zero could have counted. Its energy hasn't been tested against measurement.", "The remaining notes are on the crystal's structure and ground state.", "r²SCAN puts the magnetic metals Cr, Fe and Co too low in energy beside many of their compounds, so one that has been made can seem unstable, most of all where that element is among its competing phases.", "r²SCAN can give a metal moments that are too large, or that the real one lacks, and can choose the wrong order."], "caution": "The crystal's structure or ground state is in some doubt; see the notes after the results.", "structure": {"cell": {"a": 3.702, "c": 5.206}, "sites": [["Mn", "1a", 0, 0, 0], ["Co", "1b", 0, 0, 0.5], ["As", "2d", "1/3", "2/3", 0.2851]], "relaxed_in": "r²SCAN", "starting_structure": "a calculated one from the Open Quantum Materials Database"}, "values": {"unscreened_plasma_energy_of_free_electrons_eV": 4.85, "least_unscreened_plasma_energy_over_polarisations_eV": 4.29, "polarisation_of_plasmon_and_onset": "across c", "lowest_plasmon_eV": 19.49, "interband_onset_eV": null, "reflectance_percent": {"450 nm": 47, "550 nm": 52, "633 nm": 56, "650 nm": 55}, "permittivity_at_633_nm": {"ε1": -0.99, "ε2": 21}, "interband_ε2": {"0.5 eV": 33, "0.75 eV": 32, "1 eV": 28, "1.25 eV": 25, "1.5 eV": 20, "2 eV": 20, "3 eV": 10, "5 eV": 10}, "plasmonic_quality_−ε1/ε2_at_633_nm": 0.05, "colour_CIELAB": {"L*": 78, "a*": 0, "b*": 6, "C*": 6}, "sunlight_absorbed_by_an_opaque_piece_percent": 43, "daylight_through_a_10_nm_film_percent": 26, "width_of_hyperbolic_range_eV": 0.0, "absorption_of_a_small_sphere_in_water_um2_per_um3": {"400 to 700 nm": 18, "700 to 1350 nm": 6.0}, "mean_interband_ε2_from_800_to_2500_nm": 28}, "ground_state": {"method": "r²SCAN", "program": "dft", "energy_above_hull_meV_per_atom": 3, "magnetic_order": "ferromagnetic"}, "notes_on_the_results": {"notes": ["The free electrons' plasma energy is 4.85 eV (5.1 across c and 4.3 along c). The plasmon is given for light polarised across c, where the crystal conducts best. That polarisation's ε₁ first rises through zero at 2.20 eV, but with an ε₂ of 15 that is too damped to count as a plasmon. The lowest zero that is sharp, or has little loss, is the plasmon at 19.49 eV.", "For light polarised across c, the ε₂ of the transitions between bands is already over 1 at 0.3 eV, the lowest energy that is looked at, so no onset is given. A clear window, in which it stays under 1 just above the plasmon, is looked for only where the plasmon lies under 5 eV.", "At 633 nm, by axis, ε is −2.4 + 18i across c and 1.7 + 27i along c. Depending on the polarisation, it reflects 55% across c and 58% along c, a contrast of 3 points.", "The absorption of a small sphere of it in water has no strong, clear peak between 0.5 and 5 eV, but rises to 49 μm² per μm³ by 5 eV. The sphere's plasmon needs ε₁ near −3.5 and a small ε₂.", "From 1.43 eV to 1.99 eV, ε₁ is negative for one polarisation and positive for another, and that is the widest of several such stretches. But to count as hyperbolic it has to be larger in size than ε₂ in both, and no such range is 0.05 eV wide. Within that stretch it comes nearest at 1.53 eV, where ε is −2.4 + 21i across c and 2.6 + 20i along c.", "The remaining notes are on the crystal's structure and ground state.", "The crystal's relaxation moved far from the starting structure.", "The crystal's relaxation began in space group P2_1/m with 8 atoms in the primitive cell, and ended within 0.03 Å of the higher symmetry of space group P-3m1."]}, "run_times": {"this_property": ["r²SCAN single point with independent-particle optics (4 atoms, 3,456 k-points, 864-point k-mesh for the optics, 64 bands, k·p interpolation between the k-points, spin-polarised): 59 s on 16 vCPUs (AMD EPYC)."]}}